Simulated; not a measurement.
{"formula": "TlBaSrCa2Cu3O9", "space_group": "Pm", "property": "electric field gradients and quadrupole couplings", "method": {"name": "r²SCAN", "program": "dft", "known_error": "In our tests on 74 crystals, none a known magnet or with a U, 83 quadrupole couplings lay typically 10% from the measured ones, but small ones can be far off, and in four salts with nearly degenerate d orbitals Fe's Mössbauer splittings were mostly 1.6 to 3 times too large."}, "notes": ["The gradients are for atoms at rest. Vzz is the tensor's principal value of largest size. A coupling is the size of eQVzz/h, for the isotope's tabulated quadrupole moment Q (Stone, IAEA, INDC(NDS)-0833, 2021). A site's number counts its element's sites in the structure's order.", "Spin–orbit coupling is left out, which can move the gradients at and beside Tl. In our tests it moved some heavy elements' by next to nothing, and Bi's in Bi₂Se₃ by over half.", "We haven't compared a gradient at Tl with measurement, so the known error doesn't cover it.", "The gradients are those of the magnetic state, whose order, uneven filling of the orbitals or slight distortion can give a site a gradient or an asymmetry that the structure's symmetry forbids. Where it makes a site's atoms differ, the largest is given. An NQR line leaves out the hyperfine field of that order, which would split it.", "The remaining notes are on the crystal's structure and ground state.", "r²SCAN binds monovalent Cu in oxides too weakly against divalent Cu and the metal, by about 0.1 eV for each Cu atom in our test against measurement. So it makes Cu₂O unstable against CuO and Cu, though the real one is stable.", "Without a U, r²SCAN can turn an insulating oxide or halide with moments into a metal.", "r²SCAN can give a metal moments that are too large, or that the real one lacks, and can choose the wrong order."], "caution": "Some of these results are doubtful; see the notes after them.", "values": {"sites": {"Tl": {"Vzz_1e21_V_per_m2": -41.5, "asymmetry": 0.52}, "Ba": {"Vzz_1e21_V_per_m2": -3.48, "asymmetry": 0.08, "isotope": "137Ba", "quadrupole_coupling_size_MHz": 19.8, "highest_NQR_line_MHz": 9.93}, "Sr": {"Vzz_1e21_V_per_m2": -4.47, "asymmetry": 0.02, "isotope": "87Sr", "quadrupole_coupling_size_MHz": 33.0, "highest_NQR_line_MHz": 5.5}, "Ca1": {"Vzz_1e21_V_per_m2": -1.66, "asymmetry": 0.04, "isotope": "43Ca", "quadrupole_coupling_size_MHz": 1.63, "highest_NQR_line_MHz": 0.35}, "Ca2": {"Vzz_1e21_V_per_m2": -1.66, "asymmetry": 0.06, "isotope": "43Ca", "quadrupole_coupling_size_MHz": 1.64, "highest_NQR_line_MHz": 0.352}, "Cu1": {"Vzz_1e21_V_per_m2": -3.06, "asymmetry": 0.07, "Vzz_axis": "along c", "isotope": "63Cu", "quadrupole_coupling_size_MHz": 16.3, "highest_NQR_line_MHz": 8.14}, "Cu2": {"Vzz_1e21_V_per_m2": -9.57, "asymmetry": 0.04, "Vzz_axis": "along c", "isotope": "63Cu", "quadrupole_coupling_size_MHz": 50.9, "highest_NQR_line_MHz": 25.4}, "Cu3": {"Vzz_1e21_V_per_m2": -6.58, "asymmetry": 0.04, "Vzz_axis": "along c", "isotope": "63Cu", "quadrupole_coupling_size_MHz": 35.0, "highest_NQR_line_MHz": 17.5}, "O1": {"Vzz_1e21_V_per_m2": 14.6, "asymmetry": 0.29, "isotope": "17O", "quadrupole_coupling_size_MHz": 9.05, "highest_NQR_line_MHz": 2.67}, "O2": {"Vzz_1e21_V_per_m2": 15.7, "asymmetry": 0.24, "isotope": "17O", "quadrupole_coupling_size_MHz": 9.71, "highest_NQR_line_MHz": 2.88}, "O3": {"Vzz_1e21_V_per_m2": 15.5, "asymmetry": 0.32, "isotope": "17O", "quadrupole_coupling_size_MHz": 9.61, "highest_NQR_line_MHz": 2.83}, "O4": {"Vzz_1e21_V_per_m2": 13.6, "asymmetry": 0.05, "isotope": "17O", "quadrupole_coupling_size_MHz": 8.43, "highest_NQR_line_MHz": 2.53}, "O5": {"Vzz_1e21_V_per_m2": 13.7, "asymmetry": 0.04, "isotope": "17O", "quadrupole_coupling_size_MHz": 8.45, "highest_NQR_line_MHz": 2.53}, "O6": {"Vzz_1e21_V_per_m2": -8.58, "asymmetry": 0.42, "isotope": "17O", "quadrupole_coupling_size_MHz": 5.31, "highest_NQR_line_MHz": 1.54}, "O7": {"Vzz_1e21_V_per_m2": 14.6, "asymmetry": 0.29, "isotope": "17O", "quadrupole_coupling_size_MHz": 9.04, "highest_NQR_line_MHz": 2.67}, "O8": {"Vzz_1e21_V_per_m2": 15.6, "asymmetry": 0.25, "isotope": "17O", "quadrupole_coupling_size_MHz": 9.64, "highest_NQR_line_MHz": 2.86}, "O9": {"Vzz_1e21_V_per_m2": 15.4, "asymmetry": 0.33, "isotope": "17O", "quadrupole_coupling_size_MHz": 9.53, "highest_NQR_line_MHz": 2.8}}}, "structure": {"cell": {"a": 3.798, "b": 3.784, "c": 15.602, "beta": 90.09}, "sites": [["Tl", "1a", -0.0181, 0, 0.0025], ["Ba", "1b", 0.4262, 0.5, 0.8318], ["Sr", "1b", 0.4238, 0.5, 0.1645], ["Ca", "1b", 0.4238, 0.5, 0.3859], ["Ca", "1b", 0.4252, 0.5, 0.5969], ["Cu", "1a", 0.9246, 0, 0.4909], ["Cu", "1a", 0.9227, 0, 0.2804], ["Cu", "1a", 0.9255, 0, 0.699], ["O", "1a", 0.4246, 0, 0.4907], ["O", "1a", 0.4226, 0, 0.29], ["O", "1a", 0.4255, 0, 0.6912], ["O", "1a", 0.9077, 0, 0.1362], ["O", "1a", 0.9169, 0, 0.8687], ["O", "1b", 0.3482, 0.5, 0.0056], ["O", "1b", 0.9246, 0.5, 0.4906], ["O", "1b", 0.9237, 0.5, 0.2909], ["O", "1b", 0.9261, 0.5, 0.69]], "relaxed_in": "r²SCAN", "starting_structure": "a calculated one from the Materials Project"}, "ground_state": {"method": "r²SCAN", "program": "dft", "energy_above_hull_meV_per_atom": 15, "magnetic_order": "antiferromagnetic"}, "notes_on_the_results": {"notes": ["At Cu1, a coarser mesh of k-points changes the gradient by 5%.", "By Löwdin's projections, Cu1's d orbitals hold 9.32 electrons, and dxy + dx²−y² − (dxz + dyz)/2 − dz² is −0.48, with z along the axis of Vzz; Cu2's d orbitals hold 9.27 electrons, and dxy + dx²−y² − (dxz + dyz)/2 − dz² is −0.50, with z along the axis of Vzz; Cu3's d orbitals hold 9.29 electrons, and dxy + dx²−y² − (dxz + dyz)/2 − dz² is −0.51, with z along the axis of Vzz. These counts move charge from anions to cations, so they compare only between sites with like neighbours, and to about 0.03 electron. A positive imbalance makes Vzz more positive, but uneven p orbitals, which aren't counted, often outweigh it.", "At Tl, Ba, Sr, Ca1, Ca2, O1, O2, O3, O4, O5, O6, O7, O8 and O9, a coarser mesh of k-points may change the gradient by up to a quarter, or by 0.04 × 10²¹ V/m² where it is small."]}, "run_times": {"this_property": ["r²SCAN single point with electric field gradients, 2 runs (34 atoms, spin-polarised): 4.2 min (144 k-points) and 11 min (300 k-points) on 16 vCPUs (Intel Xeon).", "r²SCAN single point (34 atoms, 200 k-points, spin-polarised): 4.3 min on 16 vCPUs (Intel Xeon).", "Together these used 5.1 vCPU-hours."]}}